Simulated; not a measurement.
{"formula": "CoSbS", "space_group": "Pca2_1", "property": "relaxed structure and formation energy", "method": {"name": "r²SCAN", "program": "dft", "known_error": "On compounds other than oxides and halides in our tests, it missed measured formation enthalpies by 0.06 eV per atom and volumes by 1.6% on average. Its competing phases and elements may have used any of our builds. Put on one zero, their energies agreed within 0.13 meV per atom in nine of ten, but about one magnetic run in fifty ended in another state."}, "notes": ["A learned potential took the relaxation's first steps, and DFT finished it. No distortion of lower symmetry was looked for, except any that an order of spins or orbitals brings, so the crystal may be unstable against one.", "The values with spin–orbit coupling rest on a further run, with no atom moved. All the others leave it out.", "The hull is built from a list of measured and predicted phases of these elements, in the same method. Most of those were relaxed by a learned potential and then loosely by DFT, which in a few left the potential's cell as it was.", "In our tests the cohesive energies of 22 transition metals missed by 0.4 eV per atom on average, and a compound carries its elements' errors in proportion."], "caution": "Some of these results are doubtful; see the notes after them.", "structure": {"cell": {"a": 5.845, "b": 5.831, "c": 5.847}, "sites": [["Co", "4a", 0.0148, 0.2261, 0], ["Sb", "4a", 0.1222, 0.6323, 0.1186], ["S", "4a", 0.1236, 0.1214, 0.3722]], "relaxed_in": "r²SCAN", "before_relaxation": {"source": "a calculated one from the Alexandria database", "space_group": "Pca2_1", "cell": {"a": 5.865, "b": 5.842, "c": 5.866}, "sites": [["Co", "4a", 0.0171, 0.2239, 0], ["Sb", "4a", 0.1234, 0.6319, 0.1191], ["S", "4a", 0.1249, 0.1205, 0.3698]]}}, "values": {"formation_energy_eV_per_atom": -0.341, "energy_above_hull_meV_per_atom": 29, "cohesive_energy_eV_per_atom": 3.75, "band_gap_eV": 0.74, "gap_is_direct": false, "least_direct_gap_eV": 0.86, "density_g_per_cm3": 7.09, "volume_Å3_per_atom": 16.6, "magnetic_order": "none", "formation_energy_with_spin_orbit_eV_per_atom": -0.339, "band_gap_with_spin_orbit_eV": 0.7, "least_direct_gap_with_spin_orbit_eV": 0.8, "dimensions_of_bonding": 3, "is_polar": true, "nearest_neighbours_Å": {"Co–S": 2.31, "Sb–S": 2.49}, "neighbours": {"Co": "3 S (1 at 2.31, 1 at 2.32 and 1 at 2.35 Å) and 3 Sb (1 at 2.51, 1 at 2.54 and 1 at 2.55 Å)", "Sb": "1 S at 2.49 Å and 3 Co (1 at 2.51, 1 at 2.54 and 1 at 2.55 Å) [1 more S at 3.21 Å]", "S": "3 Co (1 at 2.31, 1 at 2.32 and 1 at 2.35 Å) and 1 Sb at 2.49 Å"}, "shortest_distances_of_other_pairs_Å": {"Sb–Sb": 3.28, "Co–Co": 3.94}, "lowest_mixture_of_other_formulas": [{"formula": "Co3S4", "space_group": "Fd-3m", "share_of_atoms": 0.583, "formation_energy_eV_per_atom": -0.541, "structure_is_from": "the Materials Project"}, {"formula": "CoSb3", "space_group": "Im-3", "share_of_atoms": 0.333, "formation_energy_eV_per_atom": -0.142, "structure_is_from": "the Materials Project"}, {"formula": "Sb", "share_of_atoms": 0.083}], "energy_above_that_mixture_meV_per_atom": 22}, "measured": ["Measured on CoSbS (Pbca): band gap 0.69 eV (undoped, from high-temperature resistivity, Arrhenius fit of resistivity).", "Measured on CoSbS (Pbca): band gap 0.62 eV (single crystal, 10 K, absorption edge in optical conductivity).", "Measured on CoSbS (Pbca): band gap 0.69 eV (thermal gap from high-temperature resistivity, Arrhenius fit of resistivity).", "Measured: density 7.02 g/cm³ (willyamite).", "Measured on CoSbS (Pmn21): volume 17.15 Å³/atom (diffraction)."], "notes_on_the_results": {"notes": ["Through its 3 S, Co shares corners with 6 Co (Co–S–Co 116 to 118°). That count leaves out Sb.", "The formation energy is relative to ferromagnetic fcc Co (lower in r²SCAN than its usual form), rhombohedral Sb and orthorhombic S₈.", "The crystal lies 29 meV per atom above another structure of this formula, a measured one (COD 9004094) in space group Pbca. That structure has a formation energy of −0.370 eV per atom and 16.8 Å³ per atom, and is listed with 24 atoms in its primitive cell. On its own mesh of k-points, that structure's gap is 0.7 eV in r²SCAN (a full calculation, which looks between those k-points, may find it up to 1 eV narrower, or closed).", "No moments survive from a start with parallel spins.", "The band gap is indirect, from a point near k = (0.3, 0.29, 0) to a point near k = (0, 0.06, 0). The least direct gap lies at a point near k = (0.02, 0.22, 0.03). Here k is in the reciprocal axes of the conventional cell.", "Without spin–orbit coupling, a narrow gap in r²SCAN of a compound of Sb, Te, Hg or Tl can be too wide as well as too narrow."]}, "run_times": {"relaxation_and_ground_state": ["The learned potential PET-OMat, first guess at the structure, which DFT may not use (12 atoms): 6 s on 4 vCPUs (Intel Xeon).", "r²SCAN single point, 4 runs (12 atoms): from 10 s (54 k-points) to 23 s (256 k-points) on 4 vCPUs (AMD EPYC), summing to 73 s.", "r²SCAN relaxation (12 atoms, 96 k-points, 6 steps): 17 s on 4 vCPUs (AMD EPYC).", "r²SCAN single point with band energies (12 atoms, 108 k-points, bands at 143 k-points): 25 s on 16 vCPUs (Intel Xeon).", "r²SCAN single point with band energies, 2 runs (12 atoms, 108 k-points): 21 s (bands at 42 k-points) and 24 s (bands at 7 k-points) on 4 vCPUs.", "r²SCAN+SOC single point with band energies (12 atoms, 54 k-points, bands at 16 k-points): 17 s on 16 vCPUs (AMD EPYC).", "Together these used 21 vCPU-minutes."]}}